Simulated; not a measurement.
{"material": "monolayer Sb₂Te₃ on Os(10-10)", "family": "contacts to monolayer semiconductors", "design": {"channel": "Sb2Te3", "contact": "Os", "face": "(10-10)"}, "system": "monolayer Sb₂Te₃ on Os(10-10)", "channel": "Sb₂Te₃", "contact": "Os", "contact_structure": "hcp", "contact_face": "(10-10)", "method": "One unstrained sheet on a slab of the contact, relaxed in r²SCAN+rVV10 by our DFT code, with 0.1 eV of Gaussian smearing, from a structure that the learned potential PET-MAD had chosen and relaxed. The free sheet's HSE06 band edges, with spin–orbit shifts from r²SCAN in VASP, are placed by the electrostatic potential at the sheet's innermost atoms. The values are the cells' weighted mean.", "check_against_measurements": {"summary": "Against published spectra of 18 monolayers on clean conductors (such as those of Bruix et al.), hole barriers were 0.20 eV off (root mean square, and 0.64 at worst), and the change from one channel to another 0.13 eV off, while three monolayer transistors' electron barriers (Xing et al. and Liu et al.) were 0.16 to 0.63 eV under the calculated ones. The change from one contact to another is much less sure: in those spectra it was 0.23 eV off, no better than predicting no change (0.20), and in devices, mostly of thicker flakes that were calculated as one sheet, it was 0.34 eV off against 0.42, a gain that rests on one laboratory's series, with only 5 of 14 large calculated changes measured at half their size or more. One more measured contact gave no result, as its relaxation didn't settle. A later comparison, with one spectrum each of MoSSe, WSSe, PtTe₂, phosphorene, arsenene and PbI₂ (such as that of Sakano et al.), was worse: their hole barriers were 0.38 eV off (0.73 for phosphorene), and a change of channel 0.41 eV, against 0.73 for predicting none. Beyond those, only the dichalcogenides of Mo and W, PtSe₂, InSe and GaSe were compared. The other properties, the metallic compounds and most of the other contacts weren't.", "properties": {"electron barrier": {"bar": "missed, with an error of 0.23 eV in a change of contact in spectra, against 0.20 for predicting no change, though it met the bar in devices and, over all the spectra, for a change of channel", "least_change_taken_as_resolved": "0.45 eV"}, "hole barrier": {"bar": "missed, with an error of 0.23 eV in a change of contact in spectra, against 0.20 for predicting no change, though it met the bar in devices and, over all the spectra, for a change of channel", "least_change_taken_as_resolved": "0.45 eV"}}, "failed": {"a barrier's change between two contacts, against spectra": "an error in a change of 0.23 eV, against a bar of 0.40 and 0.20 for predicting no change, though it beat that against devices"}}, "limits": "This is an ideal, clean and static contact to an undoped sheet, unlike a metal that is evaporated straight onto one. The free sheet's edges are moved rigidly, which leaves out the contact's screening of the gap and the mixing of their states. Barriers read from transistors can be far lower. Only pure Fe, Co and Ni have spin, and no charge density wave is looked for, though a contact's free top layer can relax into one. The sheet can shift one thin slab's work function by up to about 0.3 eV.", "caution": "Some of these results are doubtful; see the notes after them.", "definitions": "The electron barrier is the sheet's conduction edge less the Fermi level, and the hole barrier the Fermi level less its valence edge. The spacing is between the two facing planes of atoms. The work of separation parts the two without letting either relax.", "free_sheet": {"structure": "quintuple layer", "lattice_A": [4.263, 4.263], "ionisation_energy_eV": 5.16, "electron_affinity_eV": 4.426}, "values": {"electron_barrier_eV": 0.021, "hole_barrier_eV": 0.713, "work_function_of_slab_underside_eV": 5.183, "vacuum_level_change_on_adding_sheet_eV": -0.536, "rigid_work_of_separation_J_per_m2": 3.547, "spacing_between_outer_planes_A": 2.007}, "cells": [{"contact_thickness": "8 planes", "contact_strains": [0.0139, -0.0104], "area_A2": 94.44, "weight": 0.5, "values": {"electron_barrier_eV": 0.005, "hole_barrier_eV": 0.729, "work_function_of_slab_underside_eV": 5.204, "vacuum_level_change_on_adding_sheet_eV": -0.57, "rigid_work_of_separation_J_per_m2": 3.536, "spacing_between_outer_planes_A": 2.012}, "largest_force_eV_per_A": 0.03, "structure_from_learned_potential": {"cell_A": [[4.263, 0.0, 0.0], [0.0, 22.153, 0.0], [0.0, 0.0, 32.746]], "symbols": ["Sb", "Sb", "Te", "Te", "Te", "Sb", "Sb", "Te", "Te", "Te", "Sb", "Sb", "Te", "Te", "Te", "Sb", "Sb", "Te", "Te", "Te", "Sb", "Sb", "Te", "Te", "Te", "Sb", "Sb", "Te", "Te", "Te", "Os", "Os", "Os", "Os", "Os", "Os", "Os", "Os", "Os", "Os", "Os", "Os", "Os", "Os", "Os", "Os", "Os", "Os", "Os", "Os", "Os", "Os", "Os", "Os", "Os", "Os", "Os", "Os", "Os", "Os", "Os", "Os", "Os", "Os", "Os", "Os", "Os", "Os", "Os", "Os", "Os", "Os", "Os", "Os", "Os", "Os", "Os", "Os", "Os", "Os", "Os", "Os", "Os", "Os", "Os", "Os", "Os", "Os", "Os", "Os", "Os", "Os", "Os", "Os"], "positions_A": [[-0.003, -0.556, 19.764], [0.016, 2.655, 23.915], [2.178, 1.428, 22.042], [0.045, 0.514, 25.746], [-0.063, 2.557, 17.314], [2.079, 4.017, 19.048], [2.315, 6.396, 23.399], [4.472, 4.945, 21.709], [2.195, 4.39, 25.387], [2.129, 5.822, 16.327], [-0.105, 6.17, 19.211], [0.102, 9.94, 22.652], [2.203, 8.667, 20.625], [0.176, 8.031, 24.813], [0.057, 9.751, 17.027], [2.205, 10.892, 18.81], [2.203, 13.692, 22.876], [4.322, 12.686, 20.79], [2.209, 11.257, 24.331], [2.138, 13.731, 16.395], [0.05, 15.285, 19.269], [0.052, 17.127, 23.837], [2.179, 16.638, 20.663], [0.06, 14.464, 24.887], [-0.011, 17.892, 16.982], [2.128, 19.924, 18.616], [2.175, 21.407, 23.854], [4.322, 20.009, 22.115], [2.179, 18.08, 25.485], [2.129, 21.874, 16.426], [-0.001, -0.013, 14.756], [-0.002, 2.761, 14.76], [-0.002, 5.537, 14.716], [-0.001, 8.347, 14.679], [0.001, 11.039, 14.702], [0.003, 13.854, 14.732], [0.001, 16.639, 14.695], [0.001, 19.322, 14.712], [2.133, 20.717, 13.972], [2.132, 1.419, 13.946], [2.132, 4.122, 13.988], [2.135, 6.977, 13.931], [2.136, 9.694, 13.952], [2.135, 12.429, 13.972], [2.135, 15.271, 13.981], [2.135, 17.998, 13.941], [0.0, 20.768, 12.411], [0.0, 1.385, 12.411], [0.0, 4.154, 12.411], [0.0, 6.923, 12.411], [0.0, 9.692, 12.411], [0.0, 12.461, 12.411], [0.0, 15.23, 12.411], [0.0, 17.999, 12.411], [2.132, 19.384, 11.627], [2.132, 22.153, 11.627], [2.132, 2.769, 11.627], [2.132, 5.538, 11.627], [2.132, 8.307, 11.627], [2.132, 11.076, 11.627], [2.132, 13.846, 11.627], [2.132, 16.615, 11.627], [0.0, 19.384, 10.008], [0.0, 0.0, 10.008], [0.0, 2.769, 10.008], [0.0, 5.538, 10.008], [0.0, 8.307, 10.008], [0.0, 11.076, 10.008], [0.0, 13.846, 10.008], [0.0, 16.615, 10.008], [2.132, 17.999, 9.222], [2.132, 20.768, 9.222], [2.132, 1.385, 9.222], [2.132, 4.154, 9.222], [2.132, 6.923, 9.222], [2.132, 9.692, 9.222], [2.132, 12.461, 9.222], [2.132, 15.23, 9.222], [0.0, 17.999, 7.659], [0.0, 20.768, 7.659], [0.0, 1.385, 7.659], [0.0, 4.154, 7.659], [0.0, 6.923, 7.659], [0.0, 9.692, 7.659], [0.0, 12.461, 7.659], [0.0, 15.23, 7.659], [2.132, 16.615, 7.0], [2.132, 19.384, 7.0], [2.132, 22.153, 7.0], [2.132, 2.769, 7.0], [2.132, 5.538, 7.0], [2.132, 8.307, 7.0], [2.132, 11.076, 7.0], [2.132, 13.846, 7.0]]}, "structure_after_dft": {"cell_A": [[4.263, 0.0, 0.0], [0.0, 22.153, 0.0], [0.0, 0.0, 32.746]], "symbols": ["Sb", "Sb", "Te", "Te", "Te", "Sb", "Sb", "Te", "Te", "Te", "Sb", "Sb", "Te", "Te", "Te", "Sb", "Sb", "Te", "Te", "Te", "Sb", "Sb", "Te", "Te", "Te", "Sb", "Sb", "Te", "Te", "Te", "Os", "Os", "Os", "Os", "Os", "Os", "Os", "Os", "Os", "Os", "Os", "Os", "Os", "Os", "Os", "Os", "Os", "Os", "Os", "Os", "Os", "Os", "Os", "Os", "Os", "Os", "Os", "Os", "Os", "Os", "Os", "Os", "Os", "Os", "Os", "Os", "Os", "Os", "Os", "Os", "Os", "Os", "Os", "Os", "Os", "Os", "Os", "Os", "Os", "Os", "Os", "Os", "Os", "Os", "Os", "Os", "Os", "Os", "Os", "Os", "Os", "Os", "Os", "Os"], "positions_A": [[0.008, -0.094, 19.823], [0.025, 2.826, 24.13], [2.156, 1.638, 22.262], [0.024, 0.597, 25.873], [0.001, 2.456, 17.254], [2.141, 3.828, 19.116], [2.147, 6.518, 23.386], [4.277, 4.934, 21.882], [2.154, 4.642, 25.51], [2.132, 5.725, 16.352], [0.011, 5.88, 19.27], [0.017, 10.026, 22.514], [2.148, 8.576, 20.626], [0.017, 8.219, 24.726], [0.011, 9.669, 16.971], [2.144, 10.716, 18.759], [2.147, 13.76, 22.527], [4.277, 12.725, 20.41], [2.148, 11.406, 24.11], [2.132, 13.842, 16.399], [0.016, 15.388, 19.125], [0.012, 17.344, 23.428], [2.144, 16.644, 20.6], [0.014, 14.654, 24.422], [-0.003, 17.988, 16.956], [2.139, 20.263, 18.889], [2.157, 21.55, 23.984], [4.288, 20.358, 22.094], [2.142, 18.124, 25.16], [2.133, 21.874, 16.403], [0.001, -0.015, 14.749], [-0.0, 2.76, 14.746], [0.0, 5.55, 14.713], [0.0, 8.344, 14.669], [0.0, 11.037, 14.685], [0.0, 13.84, 14.736], [-0.0, 16.65, 14.694], [0.0, 19.336, 14.694], [2.132, 20.712, 13.977], [2.132, 1.412, 13.964], [2.131, 4.13, 13.99], [2.132, 6.963, 13.959], [2.132, 9.695, 13.974], [2.132, 12.418, 13.988], [2.131, 15.272, 13.996], [2.132, 17.993, 13.966], [0.0, 20.768, 12.429], [0.0, 1.385, 12.429], [0.0, 4.154, 12.429], [0.0, 6.923, 12.429], [0.0, 9.692, 12.429], [0.0, 12.461, 12.429], [0.0, 15.23, 12.429], [0.0, 17.999, 12.429], [2.132, 19.384, 11.657], [2.132, 22.153, 11.657], [2.132, 2.769, 11.657], [2.132, 5.538, 11.657], [2.132, 8.307, 11.657], [2.132, 11.076, 11.657], [2.132, 13.846, 11.657], [2.132, 16.615, 11.657], [0.0, 19.384, 10.035], [0.0, 0.0, 10.035], [0.0, 2.769, 10.035], [0.0, 5.538, 10.035], [0.0, 8.307, 10.035], [0.0, 11.076, 10.035], [0.0, 13.846, 10.035], [0.0, 16.615, 10.035], [2.132, 17.999, 9.255], [2.132, 20.768, 9.255], [2.132, 1.385, 9.255], [2.132, 4.154, 9.255], [2.132, 6.923, 9.255], [2.132, 9.692, 9.255], [2.132, 12.461, 9.255], [2.132, 15.23, 9.255], [0.0, 17.999, 7.686], [0.0, 20.768, 7.686], [0.0, 1.385, 7.686], [0.0, 4.154, 7.686], [0.0, 6.923, 7.686], [0.0, 9.692, 7.686], [0.0, 12.461, 7.686], [0.0, 15.23, 7.686], [2.132, 16.615, 7.013], [2.132, 19.384, 7.013], [2.132, 22.153, 7.013], [2.132, 2.769, 7.013], [2.132, 5.538, 7.013], [2.132, 8.307, 7.013], [2.132, 11.076, 7.013], [2.132, 13.846, 7.013]]}}, {"contact_thickness": "10 planes", "contact_strains": [0.0139, -0.0104], "area_A2": 94.44, "weight": 0.5, "values": {"electron_barrier_eV": 0.037, "hole_barrier_eV": 0.697, "work_function_of_slab_underside_eV": 5.162, "vacuum_level_change_on_adding_sheet_eV": -0.501, "rigid_work_of_separation_J_per_m2": 3.558, "spacing_between_outer_planes_A": 2.003}, "largest_force_eV_per_A": 0.04, "structure_from_learned_potential": {"cell_A": [[4.263, 0.0, 0.0], [0.0, 22.153, 0.0], [0.0, 0.0, 35.137]], "symbols": ["Sb", "Sb", "Te", "Te", "Te", "Sb", "Sb", "Te", "Te", "Te", "Sb", "Sb", "Te", "Te", "Te", "Sb", "Sb", "Te", "Te", "Te", "Sb", "Sb", "Te", "Te", "Te", "Sb", "Sb", "Te", "Te", "Te", "Os", "Os", "Os", "Os", "Os", "Os", "Os", "Os", "Os", "Os", "Os", "Os", "Os", "Os", "Os", "Os", "Os", "Os", "Os", "Os", "Os", "Os", "Os", "Os", "Os", "Os", "Os", "Os", "Os", "Os", "Os", "Os", "Os", "Os", "Os", "Os", "Os", "Os", "Os", "Os", "Os", "Os", "Os", "Os", "Os", "Os", "Os", "Os", "Os", "Os", "Os", "Os", "Os", "Os", "Os", "Os", "Os", "Os", "Os", "Os", "Os", "Os", "Os", "Os", "Os", "Os", "Os", "Os", "Os", "Os", "Os", "Os", "Os", "Os", "Os", "Os", "Os", "Os", "Os", "Os"], "positions_A": [[2.148, 20.665, 21.407], [1.954, 23.011, 25.743], [4.085, 21.548, 24.058], [2.047, 21.035, 27.761], [2.134, 22.451, 18.703], [4.342, 22.833, 21.583], [4.166, 26.566, 25.009], [6.323, 25.285, 22.987], [4.105, 24.647, 27.16], [4.212, 26.359, 19.4], [2.07, 27.511, 21.171], [2.06, 30.314, 25.227], [4.208, 29.31, 23.14], [2.051, 27.878, 26.685], [2.131, 30.331, 18.773], [4.226, 31.921, 21.617], [4.217, 33.742, 26.209], [6.358, 33.262, 23.024], [4.203, 31.073, 27.244], [4.164, 34.51, 19.353], [2.042, 36.549, 20.998], [2.075, 38.041, 26.245], [4.208, 36.639, 24.512], [2.083, 34.685, 27.862], [2.123, 38.493, 18.8], [4.178, 38.217, 22.153], [4.219, 41.445, 26.304], [6.326, 40.21, 24.432], [4.204, 39.314, 28.137], [4.293, 41.337, 19.693], [0.001, 0.0, 17.092], [0.0, 2.81, 17.053], [0.002, 5.5, 17.076], [-0.0, 8.316, 17.108], [0.007, 11.102, 17.069], [0.004, 13.785, 17.085], [-0.002, 16.603, 17.13], [0.003, 19.378, 17.135], [2.134, 20.738, 16.362], [2.134, 1.44, 16.303], [2.133, 4.157, 16.326], [2.133, 6.891, 16.346], [2.134, 9.732, 16.355], [2.133, 12.46, 16.316], [2.132, 15.18, 16.347], [2.134, 18.035, 16.321], [0.0, 20.768, 14.787], [0.0, 1.385, 14.787], [0.0, 4.154, 14.787], [0.0, 6.923, 14.787], [0.0, 9.692, 14.787], [0.0, 12.461, 14.787], [0.0, 15.23, 14.787], [0.0, 17.999, 14.787], [2.132, 19.384, 13.996], [2.132, 22.153, 13.996], [2.132, 2.769, 13.996], [2.132, 5.538, 13.996], [2.132, 8.307, 13.996], [2.132, 11.076, 13.996], [2.132, 13.846, 13.996], [2.132, 16.615, 13.996], [0.0, 19.384, 12.393], [0.0, 0.0, 12.393], [0.0, 2.769, 12.393], [0.0, 5.538, 12.393], [0.0, 8.307, 12.393], [0.0, 11.076, 12.393], [0.0, 13.846, 12.393], [0.0, 16.615, 12.393], [2.132, 17.999, 11.617], [2.132, 20.768, 11.617], [2.132, 1.385, 11.617], [2.132, 4.154, 11.617], [2.132, 6.923, 11.617], [2.132, 9.692, 11.617], [2.132, 12.461, 11.617], [2.132, 15.23, 11.617], [0.0, 17.999, 10.012], [0.0, 20.768, 10.012], [0.0, 1.385, 10.012], [0.0, 4.154, 10.012], [0.0, 6.923, 10.012], [0.0, 9.692, 10.012], [0.0, 12.461, 10.012], [0.0, 15.23, 10.012], [2.132, 16.615, 9.222], [2.132, 19.384, 9.222], [2.132, 22.153, 9.222], [2.132, 2.769, 9.222], [2.132, 5.538, 9.222], [2.132, 8.307, 9.222], [2.132, 11.076, 9.222], [2.132, 13.846, 9.222], [0.0, 16.615, 7.658], [0.0, 19.384, 7.658], [0.0, 0.0, 7.658], [0.0, 2.769, 7.658], [0.0, 5.538, 7.658], [0.0, 8.307, 7.658], [0.0, 11.076, 7.658], [0.0, 13.846, 7.658], [2.132, 15.23, 7.0], [2.132, 17.999, 7.0], [2.132, 20.768, 7.0], [2.132, 1.385, 7.0], [2.132, 4.154, 7.0], [2.132, 6.923, 7.0], [2.132, 9.692, 7.0], [2.132, 12.461, 7.0]]}, "structure_after_dft": {"cell_A": [[4.263, 0.0, 0.0], [0.0, 22.153, 0.0], [0.0, 0.0, 35.137]], "symbols": ["Sb", "Sb", "Te", "Te", "Te", "Sb", "Sb", "Te", "Te", "Te", "Sb", "Sb", "Te", "Te", "Te", "Sb", "Sb", "Te", "Te", "Te", "Sb", "Sb", "Te", "Te", "Te", "Sb", "Sb", "Te", "Te", "Te", "Os", "Os", "Os", "Os", "Os", "Os", "Os", "Os", "Os", "Os", "Os", "Os", "Os", "Os", "Os", "Os", "Os", "Os", "Os", "Os", "Os", "Os", "Os", "Os", "Os", "Os", "Os", "Os", "Os", "Os", "Os", "Os", "Os", "Os", "Os", "Os", "Os", "Os", "Os", "Os", "Os", "Os", "Os", "Os", "Os", "Os", "Os", "Os", "Os", "Os", "Os", "Os", "Os", "Os", "Os", "Os", "Os", "Os", "Os", "Os", "Os", "Os", "Os", "Os", "Os", "Os", "Os", "Os", "Os", "Os", "Os", "Os", "Os", "Os", "Os", "Os", "Os", "Os", "Os", "Os"], "positions_A": [[2.132, 20.222, 21.491], [2.108, 23.129, 25.717], [4.243, 21.505, 24.258], [2.111, 21.312, 27.892], [2.132, 22.345, 18.719], [4.264, 22.254, 21.578], [4.249, 26.601, 24.798], [6.383, 25.148, 22.929], [4.246, 24.827, 27.037], [4.253, 26.261, 19.328], [2.12, 27.334, 21.098], [2.122, 30.331, 24.838], [4.255, 29.276, 22.708], [2.12, 27.976, 26.408], [2.131, 30.407, 18.766], [4.259, 31.936, 21.388], [4.262, 33.932, 25.658], [6.392, 33.187, 22.872], [4.255, 31.237, 26.699], [4.266, 34.599, 19.321], [2.129, 36.73, 21.332], [2.105, 38.206, 26.506], [4.239, 37.005, 24.623], [2.131, 34.653, 27.412], [2.131, 38.335, 18.789], [4.261, 38.533, 22.244], [4.245, 41.629, 26.553], [6.375, 40.388, 24.72], [4.242, 39.444, 28.354], [4.267, 41.062, 19.559], [0.0, 0.003, 17.073], [0.0, 2.8, 17.028], [0.0, 5.497, 17.056], [-0.0, 8.308, 17.096], [0.0, 11.109, 17.063], [-0.0, 13.798, 17.068], [-0.0, 16.627, 17.144], [-0.0, 19.381, 17.087], [2.132, 20.753, 16.342], [2.132, 1.417, 16.325], [2.131, 4.161, 16.337], [2.131, 6.879, 16.349], [2.132, 9.737, 16.358], [2.132, 12.454, 16.33], [2.132, 15.185, 16.339], [2.132, 18.011, 16.324], [0.0, 20.768, 14.791], [0.0, 1.385, 14.791], [0.0, 4.154, 14.791], [0.0, 6.923, 14.791], [0.0, 9.692, 14.791], [0.0, 12.461, 14.791], [0.0, 15.23, 14.791], [0.0, 17.999, 14.791], [2.132, 19.384, 14.024], [2.132, 22.153, 14.024], [2.132, 2.769, 14.024], [2.132, 5.538, 14.024], [2.132, 8.307, 14.024], [2.132, 11.076, 14.024], [2.132, 13.846, 14.024], [2.132, 16.615, 14.024], [0.0, 19.384, 12.42], [0.0, 0.0, 12.42], [0.0, 2.769, 12.42], [0.0, 5.538, 12.42], [0.0, 8.307, 12.42], [0.0, 11.076, 12.42], [0.0, 13.846, 12.42], [0.0, 16.615, 12.42], [2.132, 17.999, 11.64], [2.132, 20.768, 11.64], [2.132, 1.385, 11.64], [2.132, 4.154, 11.64], [2.132, 6.923, 11.64], [2.132, 9.692, 11.64], [2.132, 12.461, 11.64], [2.132, 15.23, 11.64], [0.0, 17.999, 10.044], [0.0, 20.768, 10.044], [0.0, 1.385, 10.044], [0.0, 4.154, 10.044], [0.0, 6.923, 10.044], [0.0, 9.692, 10.044], [0.0, 12.461, 10.044], [0.0, 15.23, 10.044], [2.132, 16.615, 9.272], [2.132, 19.384, 9.272], [2.132, 22.153, 9.272], [2.132, 2.769, 9.272], [2.132, 5.538, 9.272], [2.132, 8.307, 9.272], [2.132, 11.076, 9.272], [2.132, 13.846, 9.272], [0.0, 16.615, 7.698], [0.0, 19.384, 7.698], [0.0, 0.0, 7.698], [0.0, 2.769, 7.698], [0.0, 5.538, 7.698], [0.0, 8.307, 7.698], [0.0, 11.076, 7.698], [0.0, 13.846, 7.698], [2.132, 15.23, 7.019], [2.132, 17.999, 7.019], [2.132, 20.768, 7.019], [2.132, 1.385, 7.019], [2.132, 4.154, 7.019], [2.132, 6.923, 7.019], [2.132, 9.692, 7.019], [2.132, 12.461, 7.019]]}}], "notes_on_the_results": {"notes": ["in the first cell, the atoms of the sheet's lowest plane lie from 1.64 to 2.54 Å over the contact's top plane, and the barriers are means over places that differ by up to 0.79 eV", "in the second cell, the atoms of the sheet's lowest plane lie from 1.64 to 2.48 Å over the contact's top plane, and the barriers are means over places that differ by up to 0.81 eV", "a bond in the sheet has changed by over 10%, so the barriers only say where the free sheet's edges would lie"]}, "run_times": ["starting structure from the learned potential PET-MAD, 2 runs (94 to 110 atoms): 91 to 141 s each on 16 vCPUs (AMD EPYC, Intel Xeon).", "r²SCAN+rVV10 relaxation in our DFT code (94 atoms): 3,707 s on 16 vCPUs (AMD EPYC).", "r²SCAN+rVV10 single point in our DFT code, 2 runs (94 to 110 atoms): 190 to 270 s each on 60 vCPUs (AMD EPYC, Intel Xeon).", "r²SCAN+rVV10 single points on the whole and its two parts in our DFT code (94 atoms): 338 s on 16 vCPUs (AMD EPYC).", "r²SCAN+rVV10 relaxation in our DFT code (110 atoms): 1,732 s on 60 vCPUs (AMD EPYC).", "r²SCAN+rVV10 single points on the whole and its two parts in our DFT code (110 atoms): 227 s on 60 vCPUs (AMD EPYC)."]}